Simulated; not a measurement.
{"reaction": "GaH2(CF3) → GaH + CHF3", "what": "Reductive elimination of H–CF3 from dihydrido(trifluoromethyl)gallium, in the gas", "ligands": {"CF3": "trifluoromethyl"}, "about": "Each species is calculated as one uncharged molecule in vacuum, in its lowest form found, whatever its form in a real solid, liquid or vapour. Molecules are chosen to fill series, and some have never been made.", "series": ["Reductive elimination of H–CF3 from MH2(CF3), in the gas", "Reductive elimination of H–X from GaH2X, in the gas"], "method": {"program": "The DFT code, in Gaussian basis sets, with all electrons and scalar relativity (X2C).", "structures": "Shapes, conformers and spins were searched with the learned potential OrbMol-v2. The lowest few of each spin were then relaxed in PBE0-D3(BJ), which also gave the harmonic vibrations. That used x2c-TZVPPall on C and H, and the energies' basis on other atoms.", "energies": "Single points on those structures, each with a search for lower electronic states, in x2c-TZVPPall (quadruple zeta from K on) with added diffuse functions, and with no counterpoise correction. Open shells are unrestricted, and so is a singlet where that lowers it. Each species has the spin that is lowest in ωB97M-V, which is the main method. ωB97M(2) is a double hybrid.", "CCSD(T)": "On restricted Hartree–Fock orbitals, in x2c-TZVPPall, plus MP2's change on going to x2c-QZVPPall with added diffuse functions. Hf to Hg instead have cc-pwCVTZ-PP and cc-pwCVQZ-PP, with core potentials. The valence is correlated, with any shells just under it, and the rest is frozen. It isn't extrapolated to a complete basis.", "thermal_terms": "An ideal gas at 1 bar, of rigid rotors with PBE0-D3(BJ)'s unscaled harmonic vibrations. The entropy of modes under about 100 cm⁻¹ is damped by Grimme's formula. Only one conformer counts, so entropies and free energies of floppy molecules are rough. All the methods share these terms, and the spin–orbit shift.", "charges_and_bond_orders": "Intrinsic charges and spin populations come from the DFT code's own form of intrinsic atomic orbitals, and bond orders are Wiberg–Mayer indices in similar orbitals.", "spin_orbit_coupling": "Only degenerate radicals' first-order lowering is counted, from their PBE0 orbitals, or for a free atom from the DFT code's built-in PBE atom."}, "check_against_measurements": "This reaction counts as unchecked, as the check had too few cases like it. On 16 measured enthalpies of reductive elimination (of H2, CH4, SiH4 or a halogen, mostly from groups 13 and 14), ωB97M-V is off by a mean of 11 kJ/mol (3.7%), and passes the marks that were set beforehand.", "check_of_the_search": "Of 139 random reactions that were searched again, with 2.5 times the effort and other random starts, 0 of 263 species and 2 of 32 saddles came out over 4 kJ/mol lower. The largest fall in a barrier was 41 kJ/mol (13%). The reaction enthalpies moved by a mean of 0.1 kJ/mol (0.04%). That leaves out 1 whose repeat hadn't ended.", "products_less_reactants": {"enthalpy_at_298_K_kJ_per_mol": {"ωB97M-V": 30.9, "PBE0-D3(BJ)": 34.2, "r²SCAN-D4": 49.4, "ωB97M(2)": 34.1, "CCSD(T)": 23.5}, "agreement": "The 5 values agree on its sign. They span 26 kJ/mol, or 84% of ωB97M-V's.", "its_parts_kJ_per_mol": {"ωB97M-V electronic energy": 23.9, "spin–orbit shift": 0.0, "PBE0-D3(BJ) zero-point energy": 6.2, "heating to 298 K": 0.8}, "PBE0-D3(BJ)_entropy_at_298_K_J_per_mol_K": 125, "ωB97M-V_Gibbs_energy_at_1_bar_kJ_per_mol": {"298 K": -6, "500 K": -32, "700 K": -56}, "D3(BJ)_dispersion's_part_of_PBE0's_value_kJ_per_mol": 3.8}, "barrier": {"path": "One step, in the reactant's spin, in which a hydrogen moves from the centre to the ligand, which leaves. No other mechanism was searched, and one may be faster.", "search": "It's the lowest found in 16 tries with the learned potential OrbMol-v2, refined in PBE0-D3(BJ). It was followed downhill to both sides in PBE0-D3(BJ) too.", "check_against_measurements": "This reaction counts as unchecked, as the check had too few cases like it. A check on 9 measured activation energies (of β-hydride elimination from alkyls of B, Al and Ga, and of the decay of SiH4, Si2H6 and GeH4) missed its marks, as only 5 gave a saddle in PBE0. With ωB97M-V added for such saddles, 9 of the same cases give one, and ωB97M-V is off by a mean of 10 kJ/mol (6.3%), and most on Si2H6, whose saddle lies under its products. Its changes between like molecules are 83% off, and too few are clear for a verdict.", "from_the_separate_reactants_to_the_saddle_without_tunnelling": {"enthalpy_at_298_K_kJ_per_mol": {"ωB97M-V": 255.8, "PBE0-D3(BJ)": 237.1, "r²SCAN-D4": 223.1, "ωB97M(2)": 261.3, "CCSD(T)": 240.1}, "agreement": "The 5 values agree on its sign. They span 38 kJ/mol, or 15% of ωB97M-V's.", "its_parts_kJ_per_mol": {"ωB97M-V electronic energy": 261.1, "spin–orbit shift": 0.0, "PBE0-D3(BJ) zero-point energy": -5.3, "heating to 298 K": 0.0}, "PBE0-D3(BJ)_entropy_at_298_K_J_per_mol_K": 14, "ωB97M-V_Gibbs_energy_at_1_bar_kJ_per_mol": {"298 K": 252, "500 K": 249, "700 K": 247}, "D3(BJ)_dispersion's_part_of_PBE0's_value_kJ_per_mol": -0.7}, "saddle_in_PBE0-D3(BJ)": {"imaginary_wavenumber_cm⁻¹": 1012, "breaking": [{"bond": "Ga–H", "length_Å": 1.547, "order": 0.77}, {"bond": "Ga–C", "length_Å": 2.47, "order": 0.67}], "forming": [{"bond": "C–H", "length_Å": 1.824, "order": 0.15}], "moving_hydrogen's_intrinsic_charge_e": 0.02, "centre's_intrinsic_charge_e": 0.3, "atoms_Å": "Ga 0.000 0.000 0.000; H 0.187 -0.794 -1.316; H -0.563 -0.458 1.367; F -1.356 -2.896 -0.023; C -0.642 -2.216 0.883; F -1.209 -2.467 2.075; F 0.597 -2.749 0.924"}}, "rates": {"method": "Transition-state theory for this one path, with no tunnelling or recrossing. It's capped where the step or its reverse would outrun the collisions of hard spheres 5 Å across. It's the forward rate alone, in the high-pressure limit, so a small molecule at a reactor's pressure can be far slower, and a surface far faster. The rates aren't checked against measurements, and an error of 10 kJ/mol changes one 8-fold at 300 °C. The methods share their entropies, whose error can be tenfold too, and isn't in the spread.", "200 °C": {"log10_of_the_rate_per_s": {"ωB97M-V": -14.5, "PBE0-D3(BJ)": -12.5, "r²SCAN-D4": -10.9, "ωB97M(2)": -15.2, "CCSD(T)": -12.8}, "spread_across_methods_in_powers_of_ten": 4.2, "in_ωB97M-V": {"set_by": "the saddle", "ΔH_kJ_per_mol": 255, "log10_of_the_prefactor_of_exp(−ΔH/RT)_per_s": 13.6}}, "300 °C": {"log10_of_the_rate_per_s": {"ωB97M-V": -9.6, "PBE0-D3(BJ)": -7.8, "r²SCAN-D4": -6.6, "ωB97M(2)": -10.1, "CCSD(T)": -8.1}, "spread_across_methods_in_powers_of_ten": 3.5, "in_ωB97M-V": {"set_by": "the saddle", "ΔH_kJ_per_mol": 255, "log10_of_the_prefactor_of_exp(−ΔH/RT)_per_s": 13.6}}, "400 °C": {"log10_of_the_rate_per_s": {"ωB97M-V": -6.0, "PBE0-D3(BJ)": -4.6, "r²SCAN-D4": -3.5, "ωB97M(2)": -6.5, "CCSD(T)": -4.8}, "spread_across_methods_in_powers_of_ten": 3.0, "in_ωB97M-V": {"set_by": "the saddle", "ΔH_kJ_per_mol": 254, "log10_of_the_prefactor_of_exp(−ΔH/RT)_per_s": 13.7}}}, "species": [{"species": "GaH2(CF3)", "name": "dihydrido(trifluoromethyl)gallium", "formula": "CH2F3Ga", "spin": "singlet", "starts_relaxed": {"by the learned potential": 24, "by DFT, until clearly higher": 4}, "in_PBE0-D3(BJ)": {"bonds_to_the_centre": [{"ligand": "H", "count": 2, "distances_Å": {"Ga–H": 1.544}, "bond_order": 0.94, "relaxed_force_constant_N_per_m": 238, "ligand's_intrinsic_charge_e": -0.14}, {"ligand": "CF3", "count": 1, "distances_Å": {"Ga–C": 2.025}, "bond_order": 0.79, "relaxed_force_constant_N_per_m": 201, "ligand's_intrinsic_charge_e": -0.31}], "angles_degrees": {"C–Ga–H": [117], "H–Ga–H": [126]}, "centre's_charge_e": {"intrinsic": 0.6, "Bader": 1.25}, "dipole_moment_D": 2.36, "highest_filled_level_eV": -8.68, "orbital_gap_eV": 6.39, "zero_point_energy_kJ_per_mol": 69.9, "entropy_at_298_K_J_per_mol_K": 334, "strongest_harmonic_infrared_bands_[cm⁻¹,km/mol]": [[738, 140], [1080, 230], [1112, 198], [1189, 185], [2036, 193]], "atoms_Å": "Ga 0.000 0.000 0.000; H 0.178 0.206 -1.520; H 0.131 1.083 1.092; F -1.059 -2.632 -0.281; C -0.403 -1.883 0.627; F -1.134 -1.934 1.758; F 0.757 -2.533 0.892"}}, {"species": "GaH", "name": "gallium monohydride", "formula": "HGa", "spin": "singlet", "spins_tried": ["singlet", "triplet"], "starts_relaxed": {"by the learned potential": 14, "by DFT, until clearly higher": 2}, "in_PBE0-D3(BJ)": {"bonds_to_the_centre": [{"ligand": "H", "count": 1, "distances_Å": {"Ga–H": 1.674}, "bond_order": 0.96, "relaxed_force_constant_N_per_m": 145, "ligand's_intrinsic_charge_e": -0.2}], "centre's_charge_e": {"intrinsic": 0.2, "Bader": 0.51}, "dipole_moment_D": 0.47, "highest_filled_level_eV": -5.97, "orbital_gap_eV": 4.27, "zero_point_energy_kJ_per_mol": 9.4, "entropy_at_298_K_J_per_mol_K": 200, "strongest_harmonic_infrared_bands_[cm⁻¹,km/mol]": [[1572, 852]], "atoms_Å": "Ga 0.000 0.000 0.000; H -1.279 0.527 0.943"}}, {"species": "CHF3", "name": "trifluoromethane", "formula": "CHF3", "smiles": "FC(F)F", "spin": "singlet"}], "run_times": ["search over shapes, conformers and spins, with the learned potential OrbMol-v2, 3 runs (2 to 7 atoms): 13 to 21 s each on 4 vCPUs (AMD EPYC).", "PBE0-D3(BJ) relaxations and vibrations, in the DFT code, 3 runs (2 to 7 atoms): 22 to 269 s each on 4 vCPUs (AMD EPYC).", "single points in four functionals, with PBE0's charges and bond orders, in the DFT code, 4 runs (2 to 7 atoms): 22 to 92 s each on 4 vCPUs (AMD EPYC).", "CCSD(T) in a triple-zeta basis, and MP2 in a quadruple-zeta one, in the DFT code, 2 runs (7 atoms): 35 to 39 s each on 8 vCPUs (AMD EPYC).", "CCSD(T) in a triple-zeta basis, and MP2 in a quadruple-zeta one, in the DFT code, 2 runs (2 to 5 atoms): 5 to 17 s each on 4 vCPUs (AMD EPYC).", "search for the saddle point, with the learned potential OrbMol-v2 (7 atoms): 86 s on 4 vCPUs (AMD EPYC).", "PBE0-D3(BJ) saddle search and vibrations, in the DFT code (7 atoms): 252 s on 4 vCPUs (AMD EPYC)."]}